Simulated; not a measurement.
{"reaction": "ZrCp(OiPr)3 → ZrCp(OH)(OiPr)2 + propene", "what": "Loss of an alkene from OiPr in (cyclopentadienyl)triisopropoxozirconium, in the gas", "ligands": {"Cp": "cyclopentadienyl", "OiPr": "isopropoxo", "OH": "hydroxo"}, "about": "Each species is calculated as one uncharged molecule in vacuum, in its lowest form found, whatever its form in a real solid, liquid or vapour. Molecules are chosen to fill series, and some have never been made.", "series": ["Loss of an alkene from OiPr in MCp(OiPr)3, in the gas", "Loss of an alkene from OiPr in Zr(OiPr)3Z, in the gas"], "method": {"program": "The DFT code, in Gaussian basis sets, with all electrons and scalar relativity (X2C).", "structures": "Shapes, conformers and spins were searched with the learned potential OrbMol-v2. The lowest few of each spin were then relaxed in PBE0-D3(BJ), which also gave the harmonic vibrations. That used x2c-TZVPPall on C and H, and the energies' basis on other atoms.", "energies": "Single points on those structures, each with a search for lower electronic states, in x2c-TZVPPall (quadruple zeta from K on) with added diffuse functions, and with no counterpoise correction. Open shells are unrestricted, and so is a singlet where that lowers it. Each species has the spin that is lowest in ωB97M-V, which is the main method. ωB97M(2) is a double hybrid.", "thermal_terms": "An ideal gas at 1 bar, of rigid rotors with PBE0-D3(BJ)'s unscaled harmonic vibrations. The entropy of modes under about 100 cm⁻¹ is damped by Grimme's formula. Only one conformer counts, so entropies and free energies of floppy molecules are rough. All the methods share these terms, and the spin–orbit shift.", "charges_and_bond_orders": "Intrinsic charges and spin populations come from the DFT code's own form of intrinsic atomic orbitals, and bond orders are Wiberg–Mayer indices in similar orbitals.", "spin_orbit_coupling": "Its shift is that of self-consistent two-component PBE0, in a triple-zeta basis with spin–orbit core potentials on heavy atoms. A light degenerate radical has its first-order lowering instead, and a free F, Cl or Br atom has its hydride's shift plus that lowering (an atom's from the DFT code's built-in PBE atom)."}, "check_against_measurements": "This kind of step is unchecked, as the check had no such case. On 16 measured enthalpies of reductive elimination (of H2, CH4, SiH4 or a halogen, mostly from groups 13 and 14), ωB97M-V is off by a mean of 11 kJ/mol (3.7%), and passes the marks that were set beforehand.", "check_of_the_search": "Of 139 random reactions that were searched again, with 2.5 times the effort and other random starts, 0 of 263 species and 2 of 32 saddles came out over 4 kJ/mol lower. The largest fall in a barrier was 41 kJ/mol (13%). The reaction enthalpies moved by a mean of 0.1 kJ/mol (0.04%). That leaves out 1 whose repeat hadn't ended.", "products_less_reactants": {"enthalpy_at_298_K_kJ_per_mol": {"ωB97M-V": 71.0, "PBE0-D3(BJ)": 81.2, "r²SCAN-D4": 74.6, "ωB97M(2)": 74.9}, "agreement": "The 4 values agree on its sign. They span 10 kJ/mol, or 14% of ωB97M-V's.", "its_parts_kJ_per_mol": {"ωB97M-V electronic energy": 83.0, "spin–orbit shift": 0.0, "PBE0-D3(BJ) zero-point energy": -15.0, "heating to 298 K": 3.0}, "PBE0-D3(BJ)_entropy_at_298_K_J_per_mol_K": 189, "ωB97M-V_Gibbs_energy_at_1_bar_kJ_per_mol": {"298 K": 15, "500 K": -26, "700 K": -68}, "D3(BJ)_dispersion's_part_of_PBE0's_value_kJ_per_mol": 14.9}, "barrier": {"path": "One step, in the reactant's spin, in which a hydrogen moves from the alkyl group's second carbon to the ligand's donor atom, whose bond to that group breaks. No other mechanism was searched, and one may be faster.", "search": "It's the lowest found in 48 tries with the learned potential OrbMol-v2, refined in PBE0-D3(BJ). Only the potential's own saddle, which lies close by, was followed downhill to both sides.", "check_against_measurements": "This kind of step is unchecked, as the check had no such case. A check on 9 measured activation energies (of β-hydride elimination from alkyls of B, Al and Ga, and of the decay of SiH4, Si2H6 and GeH4) missed its marks, as only 5 gave a saddle in PBE0. With ωB97M-V added for such saddles, 9 of the same cases give one, and ωB97M-V is off by a mean of 10 kJ/mol (6.3%), and most on Si2H6, whose saddle lies under its products. Its changes between like molecules are 83% off, and too few are clear for a verdict.", "from_the_separate_reactants_to_the_saddle_without_tunnelling": {"enthalpy_at_298_K_kJ_per_mol": {"ωB97M-V": 264.9, "PBE0-D3(BJ)": 259.3, "r²SCAN-D4": 241.6, "ωB97M(2)": 263.4}, "agreement": "The 4 values agree on its sign. They span 23 kJ/mol, or 9% of ωB97M-V's.", "its_parts_kJ_per_mol": {"ωB97M-V electronic energy": 285.4, "spin–orbit shift": 0.0, "PBE0-D3(BJ) zero-point energy": -20.7, "heating to 298 K": 0.3}, "PBE0-D3(BJ)_entropy_at_298_K_J_per_mol_K": -5, "ωB97M-V_Gibbs_energy_at_1_bar_kJ_per_mol": {"298 K": 266, "500 K": 267, "700 K": 268}, "D3(BJ)_dispersion's_part_of_PBE0's_value_kJ_per_mol": -3.3}, "saddle_in_PBE0-D3(BJ)": {"imaginary_wavenumber_cm⁻¹": 1833, "breaking": [{"bond": "C–H", "length_Å": 1.318, "order": 0.44}, {"bond": "O–C", "length_Å": 2.009, "order": 0.37}], "forming": [{"bond": "O–H", "length_Å": 1.332, "order": 0.32}], "moving_hydrogen's_intrinsic_charge_e": 0.34, "centre's_intrinsic_charge_e": 1.5, "atoms_Å": "Zr 0.000 0.000 0.000; C 0.956 2.290 0.575; C 0.044 2.507 -0.477; C -1.256 2.240 0.008; C -1.146 1.849 1.354; C 0.223 1.870 1.705; H 2.029 2.380 0.514; H 0.295 2.811 -1.482; H -2.170 2.303 -0.563; H -1.962 1.566 2.002; H 0.636 1.606 2.667; C -1.022 -1.394 3.620; C -1.328 -1.988 2.257; C -2.807 -1.909 1.921; O -0.576 -1.355 1.271; H -1.557 -1.927 4.409; H -1.321 -0.344 3.651; H 0.048 -1.451 3.827; H -1.036 -3.049 2.272; H -2.994 -2.325 0.930; H -3.136 -0.867 1.921; H -3.408 -2.459 2.649; C 3.508 -1.789 -1.636; C 2.554 -2.329 -0.752; C 1.358 -3.066 -1.219; O 1.832 -0.490 -0.388; H 3.375 -1.970 -2.696; H 4.526 -1.672 -1.285; H 2.824 -0.732 -1.243; H 2.819 -2.447 0.292; H 0.557 -3.062 -0.481; H 0.989 -2.661 -2.161; H 1.661 -4.105 -1.392; C -3.279 -0.679 -2.228; C -1.912 -0.167 -2.645; C -1.431 -0.818 -3.929; O -0.988 -0.395 -1.630; H -3.235 -1.756 -2.051; H -3.602 -0.196 -1.304; H -4.027 -0.484 -3.000; H -1.987 0.919 -2.818; H -0.443 -0.443 -4.197; H -2.116 -0.615 -4.755; H -1.364 -1.901 -3.795"}}, "rates": {"method": "Transition-state theory for this one path, with no tunnelling or recrossing. It's capped where the step or its reverse would outrun the collisions of hard spheres 5 Å across. It's the forward rate alone, in the high-pressure limit, so a small molecule at a reactor's pressure can be far slower, and a surface far faster. The rates aren't checked against measurements, and an error of 10 kJ/mol changes one 8-fold at 300 °C. The methods share their entropies, whose error can be tenfold too, and isn't in the spread.", "200 °C": {"log10_of_the_rate_per_s": {"ωB97M-V": -16.5, "PBE0-D3(BJ)": -15.9, "r²SCAN-D4": -13.9, "ωB97M(2)": -16.3}, "spread_across_methods_in_powers_of_ten": 2.6, "in_ωB97M-V": {"set_by": "the saddle", "ΔH_kJ_per_mol": 266, "log10_of_the_prefactor_of_exp(−ΔH/RT)_per_s": 12.9}}, "300 °C": {"log10_of_the_rate_per_s": {"ωB97M-V": -11.3, "PBE0-D3(BJ)": -10.8, "r²SCAN-D4": -9.2, "ωB97M(2)": -11.1}, "spread_across_methods_in_powers_of_ten": 2.1, "in_ωB97M-V": {"set_by": "the saddle", "ΔH_kJ_per_mol": 266, "log10_of_the_prefactor_of_exp(−ΔH/RT)_per_s": 13.0}}, "400 °C": {"log10_of_the_rate_per_s": {"ωB97M-V": -7.6, "PBE0-D3(BJ)": -7.2, "r²SCAN-D4": -5.8, "ωB97M(2)": -7.5}, "spread_across_methods_in_powers_of_ten": 1.8, "in_ωB97M-V": {"set_by": "the saddle", "ΔH_kJ_per_mol": 266, "log10_of_the_prefactor_of_exp(−ΔH/RT)_per_s": 13.1}}}, "species": [{"species": "ZrCp(OiPr)3", "name": "(cyclopentadienyl)triisopropoxozirconium", "formula": "C14H26O3Zr", "spin": "singlet", "starts_relaxed": {"by the learned potential": 56, "by DFT, until clearly higher": 2}, "in_PBE0-D3(BJ)": {"bonds_to_the_centre": [{"ligand": "Cp", "count": 1, "binds": "by 5 of its 5 possible donor atoms", "distances_Å": {"Zr–C": [2.535, 2.545, 2.549, 2.55, 2.552]}, "sum_of_those_bonds'_orders": 1.01, "ligand's_intrinsic_charge_e": -0.4}, {"ligand": "OiPr", "count": 3, "distances_Å": {"Zr–O": 1.932}, "bond_order": 0.97, "relaxed_force_constant_N_per_m": 342, "ligand's_intrinsic_charge_e": -0.37}], "angles_degrees": {"Cp–Zr–O": [111, 113, 115], "O–Zr–O": [106]}, "centre's_charge_e": {"intrinsic": 1.51, "Bader": 2.51}, "dipole_moment_D": 0.77, "highest_filled_level_eV": -6.86, "orbital_gap_eV": 6.6, "zero_point_energy_kJ_per_mol": 991.5, "entropy_at_298_K_J_per_mol_K": 684, "strongest_harmonic_infrared_bands_[cm⁻¹,km/mol]": [[812, 203], [1045, 448], [1180, 193], [1201, 1014], [3130, 240]], "atoms_Å": "Zr 0.000 0.000 0.000; C 1.625 1.900 0.494; C 0.755 2.384 -0.502; C -0.535 2.494 0.063; C -0.461 2.072 1.403; C 0.875 1.695 1.670; H 2.677 1.690 0.370; H 1.021 2.616 -1.522; H -1.426 2.823 -0.451; H -1.284 2.026 2.100; H 1.251 1.313 2.607; C -1.187 -1.061 3.681; C -1.761 -1.501 2.347; C -3.182 -1.006 2.146; O -0.950 -1.065 1.302; H -1.779 -1.453 4.511; H -1.181 0.030 3.751; H -0.161 -1.417 3.789; H -1.772 -2.600 2.322; H -3.559 -1.321 1.172; H -3.209 0.087 2.187; H -3.848 -1.394 2.920; C 3.024 -0.827 -2.336; C 2.891 -1.249 -0.883; C 3.230 -2.714 -0.685; O 1.595 -1.005 -0.432; H 4.038 -0.995 -2.704; H 2.787 0.233 -2.450; H 2.329 -1.400 -2.954; H 3.589 -0.647 -0.281; H 3.113 -2.992 0.363; H 2.559 -3.336 -1.281; H 4.258 -2.922 -0.988; C -3.160 -0.046 -2.759; C -1.725 0.445 -2.742; C -0.960 0.015 -3.980; O -1.080 -0.029 -1.603; H -3.180 -1.137 -2.800; H -3.682 0.271 -1.855; H -3.698 0.344 -3.626; H -1.735 1.546 -2.707; H 0.068 0.377 -3.939; H -1.430 0.404 -4.886; H -0.934 -1.076 -4.042"}}, {"species": "ZrCp(OH)(OiPr)2", "name": "(cyclopentadienyl)(hydroxo)diisopropoxozirconium", "formula": "C11H20O3Zr", "spin": "singlet", "starts_relaxed": {"by the learned potential": 48, "by DFT, until clearly higher": 2}, "in_PBE0-D3(BJ)": {"bonds_to_the_centre": [{"ligand": "Cp", "count": 1, "binds": "by 5 of its 5 possible donor atoms", "distances_Å": {"Zr–C": [2.536, 2.537, 2.54, 2.541, 2.545]}, "sum_of_those_bonds'_orders": 1.04, "ligand's_intrinsic_charge_e": -0.38}, {"ligand": "OH", "count": 1, "distances_Å": {"Zr–O": 1.952}, "bond_order": 0.95, "relaxed_force_constant_N_per_m": 278, "ligand's_intrinsic_charge_e": -0.41}, {"ligand": "OiPr", "count": 2, "distances_Å": {"Zr–O": 1.931}, "bond_order": 0.97, "relaxed_force_constant_N_per_m": 327, "ligand's_intrinsic_charge_e": -0.37}], "angles_degrees": {"Cp–Zr–O": [111, 113, 115], "O–Zr–O": [106]}, "centre's_charge_e": {"intrinsic": 1.54, "Bader": 2.51}, "dipole_moment_D": 1.57, "highest_filled_level_eV": -6.96, "orbital_gap_eV": 6.67, "zero_point_energy_kJ_per_mol": 767.1, "entropy_at_298_K_J_per_mol_K": 608, "strongest_harmonic_infrared_bands_[cm⁻¹,km/mol]": [[815, 188], [1045, 231], [1197, 367], [1221, 275], [4011, 156]], "atoms_Å": "Zr 0.000 0.000 0.000; C -1.019 1.205 1.996; C 0.285 0.825 2.381; C 1.200 1.564 1.601; C 0.464 2.386 0.726; C -0.910 2.165 0.972; H -1.939 0.812 2.401; H 0.539 0.094 3.134; H 2.276 1.490 1.648; H 0.874 3.054 -0.016; H -1.730 2.634 0.450; O -1.264 -1.446 0.349; H -1.955 -1.797 0.900; C 3.734 0.007 -1.170; C 3.116 -0.963 -0.180; C 3.502 -2.400 -0.476; O 1.727 -0.842 -0.196; H 4.824 -0.060 -1.159; H 3.450 1.033 -0.929; H 3.381 -0.216 -2.180; H 3.476 -0.709 0.829; H 3.031 -3.075 0.240; H 3.168 -2.677 -1.478; H 4.585 -2.533 -0.421; C -1.852 1.346 -3.551; C -0.621 1.671 -2.727; C 0.627 1.779 -3.583; O -0.439 0.694 -1.748; H -1.717 0.390 -4.062; H -2.731 1.267 -2.909; H -2.037 2.119 -4.300; H -0.784 2.640 -2.227; H 1.496 2.012 -2.966; H 0.518 2.560 -4.339; H 0.814 0.829 -4.089"}}, {"species": "propene", "name": "propene", "formula": "C3H6", "smiles": "C=CC", "spin": "singlet"}], "run_times": ["search over shapes, conformers and spins, with the learned potential OrbMol-v2, 3 runs (9 to 44 atoms): 18 to 718 s each on 4 vCPUs (AMD EPYC).", "PBE0-D3(BJ) relaxations and vibrations, in the DFT code, 2 runs (35 to 44 atoms): 1,438 to 1,489 s each on 16 vCPUs (AMD EPYC, Intel Xeon).", "single points in four functionals, with PBE0's charges and bond orders, in the DFT code, 3 runs (35 to 44 atoms): 300 to 503 s each on 16 vCPUs (AMD EPYC).", "PBE0-D3(BJ) relaxations and vibrations, in the DFT code (9 atoms): 12 s on 4 vCPUs (AMD EPYC).", "single points in four functionals, with PBE0's charges and bond orders, in the DFT code (9 atoms): 27 s on 4 vCPUs (AMD EPYC).", "PBE0 single points without and with spin–orbit coupling, in the DFT code, 3 runs (35 to 44 atoms): 35 to 55 s each on 16 vCPUs (AMD EPYC).", "PBE0 single points without and with spin–orbit coupling, in the DFT code (9 atoms): 4 s on 4 vCPUs (AMD EPYC).", "search for the saddle point, with the learned potential OrbMol-v2 (44 atoms): 2,241 s on 4 vCPUs (AMD EPYC).", "PBE0-D3(BJ) saddle search and vibrations, in the DFT code (44 atoms): 930 s on 16 vCPUs (AMD EPYC)."]}